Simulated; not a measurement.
{"formula": "NaNiFeF6", "space_group": "P-31c", "property": "refractive index and optical absorption", "method": {"name": "r²SCAN+U by independent particles, moved to HSE06's gap, without excitons, local fields, phonons or spin–orbit coupling", "program": "dft", "known_error": "We have no test on magnets, and in our tests on 54 other crystals with direct gaps over 1.2 eV, it missed the refractive index measured below the gap by 3% on average."}, "notes": ["In a magnet one shift for all transitions is crude, and those within an ion's own shell, which colour many such crystals, are missing.", "The onsets share the error of HSE06's gap. In our tests on 44 magnetic insulators of 3d metals, HSE06 missed the measured gap, mostly an edge of absorption, by 0.7 eV on average, and was usually too wide.", "The remaining notes are on the crystal's structure and ground state.", "In our tests on five chlorides and bromides, the gap in r²SCAN with a U was up to 1.5 eV too narrow. We have tested no fluoride, whose gap may be several eV too narrow.", "r²SCAN+U can choose the wrong magnetic order, or give one to a crystal that really has none."], "caution": "The crystal's structure or ground state is in some doubt; see the notes after the results.", "structure": {"cell": {"a": 5.208, "c": 9.674}, "sites": [["Na", "2b", 0, 0, 0], ["Ni", "2c", "1/3", "2/3", 0.25], ["Fe", "2d", "2/3", "1/3", 0.25], ["F", "12i", 0.0092, 0.365, 0.6403]], "relaxed_in": "r²SCAN+U (U = 2.4 eV on Ni and 2.5 eV on Fe)", "starting_structure": "a calculated one from the Alexandria database"}, "values": {"refractive_index_at_long_wavelengths": 1.5, "electronic_permittivity": 2.24, "refractive_index_at_589_nm": 1.51, "refractive_index_at_589_nm_by_polarisation": {"across c": 1.53, "along c": 1.48}, "birefringence_at_long_wavelengths": 0.04, "birefringence_at_589_nm": 0.044, "abbe_number": 42, "onset_of_direct_absorption_at_1_per_μm_eV": 4.44, "onset_above_band_gap_eV": 0.03, "onset_of_direct_absorption_at_10_per_μm_eV": 4.45, "direct_absorption_at_589_nm_per_μm": 0, "efficiency_of_an_ideal_solar_cell_0.5_μm_thick_by_direct_absorption_percent": 0.0}, "ground_state": {"method": "r²SCAN+U", "program": "dft", "energy_above_hull_meV_per_atom": 14, "magnetic_order": "antiferromagnetic", "kind_of_order_is_decided_in_this_method": false}, "notes_on_the_results": {"notes": ["Every transition is moved up by 0.93 eV, which makes the least direct gap 4.44 eV, as in HSE06. The band gap in HSE06 is 4.40 eV, and without phonons nothing is absorbed between the two.", "The transition across r²SCAN+U's least direct gap, at A, is forbidden or nearly so: its Kane energy 2|p|²/m is under 0.01 eV. The first transition at that point whose mean Kane energy is 1 eV or more lies 2.80 eV higher. But absorption is strong just above that gap, so the transition across the least direct gap doesn't describe the edge.", "Up to 11 eV, the mean ε₂, smoothed by 0.1 eV, has 6 peaks, of which the lowest in energy and the most prominent are 0.30 at 5.5 eV, 1.1 at 6.6 eV, 1.6 at 7.5 eV and 2.1 at 8.6 eV.", "The remaining notes are on the crystal's structure and ground state.", "The magnetic order is undecided, since the lowest states are too close to rank with confidence."]}, "run_times": {"this_property": ["HSE06 single point with band energies (18 atoms, 32 k-points, bands at 3 k-points, spin-polarised): 51 s on 16 vCPUs (AMD EPYC).", "r²SCAN+U single point with independent-particle optics (18 atoms, 196 k-points, 156 bands, k·p interpolation between the k-points, spin-polarised): 30 s on 16 vCPUs (AMD EPYC).", "r²SCAN+U single point with independent-particle optics (18 atoms, 196 k-points, 1 k-point for the optics, 51 empty bands, spin-polarised): 26 s on 16 vCPUs (AMD EPYC).", "Together these used 29 vCPU-minutes."]}}